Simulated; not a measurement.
{"formula": "Ti2NiIr2AuAl2", "space_group": "P-4m2", "property": "Bader charges", "method": {"name": "r²SCAN, with Bader's analysis of the density", "program": "our DFT code", "known_error": "In our tests on over 100 crystals, our DFT code's and VASP's mean charges of an element differed by 0.01 e in the median, and by about 0.3 e at most, in perchlorates, where our DFT code's match a calculation with all the electrons."}, "notes": ["Sites are numbered by element in the order of the structure's list, and are given only where an element's atoms differ by 0.05 e or more.", "A Bader charge is not an oxidation state: in a salt it's usually smaller, and in an alloy it also counts how the atoms share the space.", "Our own script averages the atoms' charges, and gives any maximum of the density on a bond between two like atoms of a non-metal or metalloid to those atoms.", "Electrons between the atoms, as in an electride, count as an atom's unless the density has a maximum there.", "The values leave out spin–orbit coupling.", "The remaining notes are on the crystal's structure and ground state.", "r²SCAN can give a metal moments that are too large, or that the real one lacks, and can choose the wrong order."], "caution": "The crystal's structure or ground state is in some doubt; see the notes after the results.", "structure": {"cell": {"a": 4.032, "c": 7.068}, "sites": [["Ti", "2g", 0, 0.5, 0.2335], ["Ni", "1a", 0, 0, 0], ["Ir", "1b", 0.5, 0.5, 0], ["Ir", "1d", 0, 0, 0.5], ["Au", "1c", 0.5, 0.5, 0.5], ["Al", "2g", 0, 0.5, 0.7665]], "relaxed_in": "r²SCAN", "starting_structure": "a calculated one from the Open Quantum Materials Database"}, "values": {"mean_charges_e": {"Ti": 1.49, "Ni": -0.7, "Ir": -2.36, "Au": -1.22, "Al": 1.83}, "charges_of_unlike_sites_e": {"Ir1": -2.89, "Ir2": -1.84}, "mean_basin_volumes_Å3": {"Ti": 9.2, "Ni": 14.2, "Ir": 24.5, "Au": 20.6, "Al": 6.3}}, "ground_state": {"method": "r²SCAN", "program": "our DFT code", "energy_above_hull_meV_per_atom": 89, "magnetic_order": "ferromagnetic", "kind_of_order_is_decided_in_this_method": false}, "notes_on_the_results": {"notes": ["The remaining notes are on the crystal's structure and ground state.", "The magnetic order is undecided, since the lowest states are too close to rank with confidence."]}, "run_times": {"this_property": ["Our DFT code, r²SCAN single point with Bader charges (8 atoms, 784 k-points, spin-polarised): 2.1 min on 4 vCPUs (AMD EPYC)."]}}